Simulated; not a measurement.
{"formula": "KCuThSe2S", "space_group": "Cmcm", "property": "spin–orbit splittings at the band edges", "method": {"name": "r²SCAN with spin–orbit coupling", "program": "dft", "known_error": "In our tests on 11 semiconductors with no atom heavier than tellurium, r²SCAN's split-off energies were typically 5% under the measured ones (in Carrier and Wei, arXiv:cond-mat/0403409), while its gaps are usually too narrow, and its spin splittings have had only one test against measurement (Sakano et al., arXiv:1205.3005)."}, "notes": ["The bands, and so the gap, were made self-consistent with spin–orbit coupling, with no atom moved.", "The crystal has an inversion, which with time reversal keeps every level twofold, so no band's spins are split.", "Coordinates of k are in the reciprocal axes of the conventional cell.", "The remaining notes are on the crystal's structure and ground state.", "r²SCAN+rVV10 puts Cu's and Ag's filled d levels too high, so such a compound's gap is typically 0.6 to 1.1 eV too narrow, and can close."], "values": {"r²SCAN_gap_without_the_coupling_eV": 1.96, "r²SCAN_gap_with_the_coupling_eV": 1.94, "valence_top_at": "Γ", "conduction_bottom_at": "zone-boundary point k = (0, 1, 0)", "valence_spin_splitting_meV": 0, "valence_spin_splitting_coefficient_α_eV_Å": 0, "conduction_spin_splitting_meV": 0, "conduction_spin_splitting_coefficient_α_eV_Å": 0}, "structure": {"cell": {"a": 4.15, "b": 14.058, "c": 10.633}, "sites": [["K", "4c", 0, 0.2654, 0.25], ["Cu", "4c", 0, 0.5328, 0.25], ["Th", "4a", 0, 0, 0], ["Se", "8f", 0, 0.3641, 0.5652], ["S", "4c", 0, 0.9419, 0.25]], "relaxed_in": "r²SCAN+rVV10", "starting_structure": "a calculated one from the Open Quantum Materials Database"}, "ground_state": {"method": "r²SCAN+rVV10", "program": "dft", "energy_above_hull_meV_per_atom": 0, "magnetic_order": "none"}, "notes_on_the_results": {"notes": ["Without the coupling, neither edge is a threefold level that lies clear of the other bands, so no split-off energy is given."]}, "run_times": {"this_property": ["r²SCAN single point, 2 runs (12 atoms): 31 s (48 k-points) and 39 s (144 k-points) on 4 vCPUs (Intel Xeon).", "r²SCAN single point with band energies, 2 runs (12 atoms, 48 k-points): 7 s (bands at 8 k-points) and 40 s (bands at 52 k-points) on 4 vCPUs.", "r²SCAN+SOC single point with band energies (12 atoms, 48 k-points, with a search for the band edges over many further k-points): 23 s on 16 vCPUs (Intel Xeon).", "Together these used 14 vCPU-minutes."]}}